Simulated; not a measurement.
{"material": "amorphous In₅₄Sn₄₆ oxide", "nominal_atomic_percent": {"In": 19.78, "O": 63.37, "Sn": 16.85}, "how_its_cells_were_made": "The learned potential PET-MAD-S 1.6 cooled 6 melts of about 101 atoms (starting temperature 3500 to 4000 K) at 77 to 250 K/ps, with its pressure corrected to DFT's, to 45% of their starting temperature, and then to 300 K in a few ps. VASP, in r²SCAN+rVV10 without spin, then relaxed each glass's atoms and volume at 0 K. Springs kept the hot anions from pairing. So fast a quench leaves more disorder than a real glass has, and the composition may really crystallise or unmix.", "cell": "Number 6 of 6. One cell's values scatter about the glass's.", "atoms_in_the_cell": {"In": 20, "O": 64, "Sn": 17}, "structure": {"method": "A learned potential's quench, last relaxed in r²SCAN+rVV10 by our DFT code.", "cubic_cell_side_angstrom": 11.011, "positions_angstrom": {"In": [[6.29, 7.81, 5.85], [0.22, 0.71, 5.56], [10.29, 4.14, 6.6], [5.3, 6.17, 0.3], [6.04, 9.35, 2.32], [1.46, 3.66, 3.63], [3.02, 2.17, 6.14], [9.29, 4.05, 2.79], [3.49, 9.73, 4.89], [6.72, 4.18, 5.69], [8.92, 6.47, 0.21], [3.17, 0.87, 2.62], [8.71, 9.14, 8.07], [1.0, 1.95, 9.04], [8.67, 9.69, 4.74], [5.1, 0.43, 7.72], [10.94, 6.59, 3.7], [7.26, 0.11, 10.24], [3.73, 6.6, 3.56], [9.48, 1.01, 1.92]], "O": [[4.02, 2.38, 7.92], [4.98, 0.04, 3.32], [9.67, 4.39, 0.33], [7.19, 8.32, 3.97], [7.6, 3.84, 9.24], [3.53, 6.45, 1.44], [6.26, 7.39, 7.96], [8.3, 2.27, 3.11], [10.83, 2.02, 10.81], [4.37, 8.46, 6.38], [5.64, 2.77, 4.43], [10.86, 8.82, 8.49], [10.99, 2.8, 2.28], [1.62, 3.79, 6.07], [6.96, 10.58, 8.1], [7.85, 4.82, 4.07], [7.1, 6.18, 10.31], [5.48, 2.17, 1.71], [8.84, 9.63, 10.12], [9.62, 10.59, 6.6], [3.39, 4.55, 4.03], [1.09, 7.77, 2.43], [4.31, 7.71, 10.12], [2.13, 7.87, 8.15], [10.71, 4.68, 4.39], [1.98, 1.72, 4.33], [1.95, 6.76, 4.74], [6.6, 7.49, 1.52], [8.21, 1.6, 0.34], [4.45, 8.48, 3.52], [9.28, 6.66, 9.01], [1.52, 9.85, 5.85], [9.09, 6.25, 2.31], [3.04, 2.9, 1.95], [5.88, 4.86, 7.5], [9.74, 2.23, 5.96], [3.65, 10.09, 8.66], [3.29, 0.49, 0.5], [8.86, 1.22, 8.8], [5.54, 1.47, 9.77], [8.41, 5.04, 6.72], [1.49, 1.06, 7.24], [7.36, 0.32, 5.21], [0.3, 5.99, 7.07], [10.33, 0.08, 3.79], [1.08, 5.19, 1.86], [2.26, 10.17, 3.18], [5.67, 9.98, 0.26], [2.25, 2.97, 10.39], [1.04, 10.86, 9.5], [1.99, 8.86, 0.05], [6.64, 2.29, 7.03], [1.3, 5.67, 10.18], [10.62, 3.51, 8.62], [7.69, 10.7, 2.52], [8.25, 8.26, 6.33], [4.87, 4.09, 10.39], [5.84, 5.11, 2.1], [5.67, 6.12, 4.71], [4.11, 0.39, 5.94], [10.76, 7.6, 10.98], [10.24, 8.46, 4.12], [10.7, 10.38, 1.3], [3.56, 5.69, 7.63]], "Sn": [[7.12, 6.42, 3.15], [0.68, 3.75, 0.5], [0.3, 6.85, 8.86], [8.27, 1.11, 6.9], [4.77, 3.67, 2.86], [1.67, 9.87, 7.83], [10.86, 9.6, 10.5], [4.11, 2.33, 0.09], [4.19, 7.5, 8.15], [5.7, 3.27, 8.68], [0.42, 9.58, 2.99], [9.13, 2.82, 9.97], [7.53, 5.78, 8.38], [1.72, 6.91, 0.75], [3.78, 9.69, 10.65], [2.13, 5.68, 6.36], [6.66, 1.19, 3.48]]}}, "density": {"method": "The volume that VASP's r²SCAN+rVV10 gave after the learned potential's quench.", "known_error": "It was 4% from the measured density (root mean square) in 45 oxide glasses and dense films.", "g_per_cm3": 6.64}, "thermal_conductivity": {"method": "Calculated by the harmonic theory of Allen and Feldman, in r²SCAN+rVV10 without spin, by our plane-wave PAW DFT code. That relaxed the cell's atoms again at its volume, to 0.003 eV/Å, and found its force constants by perturbation theory, at 500 eV and Γ. They were interpolated to 4×4×4 wavevectors, with the long-ranged forces of the Born charges. A mode's diffusivity sums its couplings to the others by the heat flux, and we gave that sum's delta function a Gaussian's standard deviation of 1 meV, which is four spacings of the lower half of the modes. The modes have Bose–Einstein statistics, and the structure is frozen at every temperature. Anharmonicity, the long free paths of sound waves, any electrons' heat and a film's interfaces are left out.", "known_error": "It usually reads low, and it failed its check on films. For about 55 bulk oxide glasses at room temperature, it gave a median 0.8 of the measured value, and 0.65 to 1.1 for eight in ten. About a quarter of those were measured as diffusivities, which we multiplied by our own heat capacities. For 19 oxide and nitride films the median was 0.8 too, but that range was 0.5 to 1.6, and it predicted the changes between one laboratory's films no better than assuming none. In–Zn and In–Ga–Zn oxides read 0.45 to 0.75, and no oxide of Hf or Zr could be checked. Other temperatures are nearly unchecked, and the cold values can be much lower still, as Si₃N₄'s was at 100 K.", "at_300_k_w_per_m_k": 0.756, "along_x_y_and_z_at_300_k_w_per_m_k": [0.748, 0.75, 0.771], "by_temperature_w_per_m_k": {"100 K": 0.416, "150 K": 0.549, "200 K": 0.644, "250 K": 0.71, "300 K": 0.756, "400 K": 0.813, "500 K": 0.843, "600 K": 0.861}}, "dielectric_response": {"method": "Perturbation theory in r²SCAN+rVV10 by our DFT code, on a shifted 2×2×2 mesh, with the ions' part from the harmonic modes at Γ. One soft mode can dominate that part in a cell.", "known_error": "These weren't themselves checked against measurements. In 356 oxide cells both constants were a median 2% above those of a method in VASP, whose static constant erred by about 25% against measured oxides. That one was 1.6 to 1.8 times too high for five of nine films with much La or Zr, and only 0.4 to 0.6 of the four highest measured constants, those of Nb₂O₅, SrTa₂O₆, LaLuO₃ and a bismuth borate.", "electronic_dielectric_constant": 4.33, "static_dielectric_constant": 15.3, "mean_born_charges_e": {"In": 3.32, "O": -2.09, "Sn": 3.96}}, "notes_on_the_results": {"remarks": ["1 of the 6 melts showed Bragg peaks at first, and ended amorphous only when cooled again, faster."]}, "run_times": ["r²SCAN+rVV10 relaxation, perturbation theory with a field and Allen–Feldman sums in our DFT code (101 atoms): 736 s on 16 vCPUs (AMD EPYC)."]}